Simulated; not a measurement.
{"formula": "Ba2P7I", "space_group": "P2_1/m", "property": "phonon spectrum", "method": {"name": "harmonic phonons by finite displacements in r²SCAN+rVV10", "program": "The DFT code for the forces and phonopy 4.13 for the interpolation, with our own scripts for the force constants and sums", "known_error": "In our tests of r²SCAN on insulators without moments, the highest optical frequency at Γ, without any longitudinal shift, was typically 1.3% from the measured one (91 crystals) and the entropy at 298 K 1.2% (62), with nine in ten within about 6 and 4%, but one soft polar mode was 30% too low."}, "notes": ["The force constants are from frozen waves at 8 distinct wavevectors, on a superlattice that is at least 12 Å across.", "The LO–TO splitting is from Born charges and ε∞ found by perturbation theory with r²SCAN.", "The sums over the modes are given whether or not the crystal survives to each temperature, and leave out anharmonicity and thermal expansion.", "An instability between the calculated wavevectors could be missed, as could a weak one to a uniform strain.", "The Debye temperature is that of a Debye spectrum with the same mean frequency, and can lie far from the usual one, which rests on the sound waves.", "The dispersion's lines are in the reciprocal axes of the conventional cell, and run from Γ up to the wave that doubles the primitive cell. A point with * is interpolated, which is least sure for the lowest branches, and can make a real mode imaginary. At ζ = 0 the longitudinal modes have their shift for that direction.", "Wavevectors q are in the reciprocal axes of the conventional cell.", "The values leave out spin–orbit coupling.", "The remaining notes are on the crystal's structure and ground state.", "The gap in r²SCAN+rVV10 is typically 20 to 30% too narrow, by our tests."], "values": {"has_imaginary_modes": false, "highest_frequency_cm-1": 474, "optical_frequencies_at_gamma_cm-1": [45, 51, 56, 60, 62, 65, 67, 68, 69, 79, 79, 83, 86, 87, 90, 93, 94, 98, 98, 99, 103, 105, 108, 122, 122, 126, 130, 210, 211, 226, 228, 237, 239, 275, 278, 285, 289, 299, 300, 325, 325, 346, 350, 409, 410, 436, 437, 438, 438, 441, 442, 455, 456, 471, 471, 471, 474], "frequencies_at_zone_boundary_cm-1": {"q = (0, 0, 1/2)": [25, 30, 32, 37, 46, 56, 58, 60, 65, 65, 68, 68, 79, 79, 84, 84, 87, 88, 90, 91, 92, 96, 102, 108, 109, 117, 121, 123, 134, 139, 210, 211, 227, 227, 237, 240, 276, 277, 285, 289, 299, 300, 325, 325, 346, 350, 409, 410, 436, 437, 438, 439, 441, 442, 455, 457, 471, 471, 471, 474], "q = (1/2, 0, 1/2)": [40, 49, 49, 49, 51, 55, 58, 62, 68, 68, 73, 74, 76, 78, 81, 83, 84, 85, 90, 90, 97, 100, 102, 105, 106, 108, 122, 122, 123, 131, 210, 210, 226, 230, 240, 240, 272, 274, 287, 291, 295, 296, 327, 327, 346, 350, 409, 409, 437, 437, 437, 438, 442, 442, 457, 459, 470, 471, 472, 473], "q = (1/2, 0, 0)": [40, 45, 46, 53, 55, 58, 62, 65, 66, 67, 67, 74, 78, 79, 81, 82, 84, 87, 89, 90, 92, 93, 100, 104, 108, 113, 122, 123, 127, 129, 210, 210, 227, 229, 240, 240, 272, 275, 287, 291, 296, 296, 326, 328, 346, 350, 409, 409, 437, 437, 438, 438, 442, 443, 457, 458, 470, 470, 472, 473], "q = (0, 1/2, 0)": [41, 41, 48, 48, 60, 60, 62, 62, 66, 66, 73, 73, 78, 78, 85, 85, 91, 91, 96, 96, 100, 100, 105, 105, 108, 108, 124, 124, 136, 136, 213, 213, 229, 229, 233, 233, 273, 273, 292, 292, 299, 299, 322, 322, 349, 349, 408, 408, 437, 437, 439, 439, 440, 440, 453, 453, 472, 472, 473, 473], "q = (0, 1/2, 1/2)": [46, 46, 49, 49, 57, 57, 59, 59, 68, 68, 73, 73, 79, 79, 82, 82, 88, 88, 94, 94, 102, 102, 106, 106, 109, 109, 126, 126, 136, 136, 213, 213, 228, 228, 234, 234, 273, 273, 292, 292, 299, 299, 322, 322, 349, 349, 408, 408, 437, 437, 440, 440, 440, 440, 453, 453, 472, 472, 473, 473], "q = (1/2, 1/2, 0)": [54, 54, 57, 57, 61, 61, 62, 62, 66, 66, 72, 72, 78, 78, 84, 84, 89, 89, 93, 93, 99, 99, 102, 102, 110, 110, 122, 122, 136, 136, 212, 212, 229, 229, 233, 233, 269, 269, 292, 292, 296, 296, 324, 324, 349, 349, 407, 407, 436, 436, 440, 440, 441, 441, 455, 455, 471, 471, 472, 472], "q = (1/2, 1/2, 1/2)": [55, 55, 56, 56, 57, 57, 63, 63, 68, 68, 73, 73, 75, 75, 84, 84, 88, 88, 97, 97, 99, 99, 101, 101, 107, 107, 123, 123, 136, 136, 212, 212, 229, 229, 233, 233, 269, 269, 292, 292, 295, 295, 324, 324, 349, 349, 407, 407, 436, 436, 440, 440, 441, 441, 455, 455, 471, 471, 472, 472]}, "dispersion_cm-1": {"(ζ, 0, 0)": {"ζ = 0": [0, 0, 0, 45, 51, 56, 60, 62, 65, 67, 68, 69, 79, 79, 83, 87, 88, 90, 93, 94, 98, 98, 103, 104, 105, 120, 122, 122, 126, 134, 210, 211, 226, 228, 239, 239, 275, 278, 285, 289, 299, 300, 325, 325, 346, 350, 409, 410, 437, 437, 438, 438, 441, 441, 456, 457, 471, 471, 471, 474], "ζ = 1/4*": [26, 32, 47, 47, 52, 53, 59, 60, 67, 68, 69, 73, 78, 79, 82, 85, 86, 89, 89, 92, 93, 99, 100, 106, 107, 116, 122, 123, 124, 133, 210, 210, 227, 228, 239, 240, 274, 276, 286, 290, 297, 298, 325, 327, 346, 350, 409, 410, 437, 437, 438, 438, 442, 442, 456, 457, 471, 471, 472, 474], "ζ = 1/2": [40, 45, 46, 53, 55, 58, 62, 65, 66, 67, 67, 74, 78, 79, 81, 82, 84, 87, 89, 90, 92, 93, 100, 104, 108, 113, 122, 123, 127, 129, 210, 210, 227, 229, 240, 240, 272, 275, 287, 291, 296, 296, 326, 328, 346, 350, 409, 409, 437, 437, 438, 438, 442, 443, 457, 458, 470, 470, 472, 473]}, "(0, ζ, 0)": {"ζ = 0": [0, 0, 0, 45, 52, 56, 60, 62, 65, 67, 69, 71, 79, 79, 86, 87, 87, 93, 94, 98, 98, 99, 103, 105, 106, 108, 122, 126, 126, 130, 211, 212, 228, 228, 237, 239, 275, 278, 285, 289, 299, 300, 325, 325, 346, 351, 409, 410, 437, 437, 438, 438, 441, 441, 455, 457, 471, 471, 472, 474], "ζ = 1/4*": [22, 25, 43, 52, 54, 56, 60, 61, 66, 68, 70, 75, 75, 77, 84, 88, 90, 92, 95, 98, 99, 101, 103, 104, 107, 107, 124, 128, 128, 131, 212, 212, 229, 229, 234, 235, 274, 276, 288, 290, 299, 300, 324, 324, 347, 350, 408, 409, 437, 437, 439, 439, 440, 441, 454, 455, 471, 472, 472, 473], "ζ = 1/2": [41, 41, 48, 48, 60, 60, 62, 62, 66, 66, 73, 73, 78, 78, 85, 85, 91, 91, 96, 96, 100, 100, 105, 105, 108, 108, 124, 124, 136, 136, 213, 213, 229, 229, 233, 233, 273, 273, 292, 292, 299, 299, 322, 322, 349, 349, 408, 408, 437, 437, 439, 439, 440, 440, 453, 453, 472, 472, 473, 473]}, "(0, 0, ζ)": {"ζ = 0": [0, 0, 0, 45, 51, 56, 60, 62, 65, 67, 68, 69, 79, 79, 83, 86, 87, 90, 94, 95, 98, 99, 103, 103, 105, 117, 122, 122, 126, 144, 210, 211, 226, 228, 239, 239, 275, 278, 285, 289, 299, 300, 325, 325, 346, 350, 409, 410, 437, 437, 438, 439, 441, 441, 456, 457, 471, 471, 471, 474], "ζ = 1/4*": [14, 18, 27, 39, 50, 54, 60, 61, 65, 67, 68, 70, 79, 81, 83, 83, 87, 89, 90, 93, 94, 97, 103, 106, 108, 117, 122, 122, 130, 142, 210, 211, 226, 228, 238, 240, 275, 278, 285, 289, 299, 300, 325, 325, 346, 350, 409, 410, 436, 437, 438, 439, 441, 442, 456, 457, 471, 471, 471, 474], "ζ = 1/2": [25, 30, 32, 37, 46, 56, 58, 60, 65, 65, 68, 68, 79, 79, 84, 84, 87, 88, 90, 91, 92, 96, 102, 108, 109, 117, 121, 123, 134, 139, 210, 211, 227, 227, 237, 240, 276, 277, 285, 289, 299, 300, 325, 325, 346, 350, 409, 410, 436, 437, 438, 439, 441, 442, 455, 457, 471, 471, 471, 474]}}, "density_of_states": {"bin_width_cm-1": 25, "percent_of_modes": [0, 4, 15, 16, 10, 4, 0, 0, 3, 7, 3, 7, 2, 4, 0, 0, 3, 10, 10]}, "mean_frequency_cm-1": 220, "mean_frequency_by_element_cm-1": {"Ba": 77, "P": 281, "I": 76}, "debye_temperature_of_the_mean_frequency_K": 421, "widest_gap_cm-1": 64, "branch_groups": [{"branches": 30, "range_cm-1": [0, 146], "kinetic_energy_percent": {"P": 40, "Ba": 40, "I": 20}}, {"branches": 2, "range_cm-1": [210, 213], "kinetic_energy_percent": {"P": 100}}, {"branches": 4, "range_cm-1": [226, 242], "kinetic_energy_percent": {"P": 99}}, {"branches": 2, "range_cm-1": [269, 278], "kinetic_energy_percent": {"P": 99}}, {"branches": 4, "range_cm-1": [285, 300], "kinetic_energy_percent": {"P": 100}}, {"branches": 2, "range_cm-1": [322, 328], "kinetic_energy_percent": {"P": 100}}, {"branches": 2, "range_cm-1": [346, 351], "kinetic_energy_percent": {"P": 100}}, {"branches": 2, "range_cm-1": [407, 410], "kinetic_energy_percent": {"P": 100}}, {"branches": 6, "range_cm-1": [436, 443], "kinetic_energy_percent": {"P": 100}}, {"branches": 2, "range_cm-1": [453, 459], "kinetic_energy_percent": {"P": 100}}, {"branches": 4, "range_cm-1": [470, 474], "kinetic_energy_percent": {"P": 100}}], "zero_point_energy_meV_per_atom": 40.8, "vibrational_free_energy_meV_per_atom": {"50 K": 40, "100 K": 35, "200 K": 16, "298 K": -13, "600 K": -142, "1000 K": -371}, "vibrational_entropy_J_per_K_mol_atoms": {"50 K": 5.0, "100 K": 12.4, "200 K": 23.9, "298 K": 32.3, "600 K": 48.5, "1000 K": 61.0}, "isochoric_heat_capacity_J_per_K_mol_atoms": {"50 K": 8.1, "100 K": 13.5, "200 K": 19.5, "298 K": 22.0, "600 K": 24.1, "1000 K": 24.6}, "isochoric_specific_heat_at_298_K_J_per_g_K": 0.356, "mean_on_site_force_constant_N_per_m": {"Ba": 55, "P": 181, "I": 47}, "rms_displacement_along_one_axis_at_298_K_Å": {"Ba": 0.117, "P": 0.116, "I": 0.119}, "rms_displacement_along_one_axis_at_0_K_Å": {"Ba": 0.043, "P": 0.055, "I": 0.044}, "rms_displacement_by_axis_at_298_K_Å": {"Ba": {"a": 0.116, "b": 0.121, "c": 0.114}, "P": {"a": 0.113, "b": 0.122, "c": 0.112}, "I": {"a": 0.115, "b": 0.127, "c": 0.114}}}, "structure": {"cell": {"a": 6.385, "b": 6.923, "c": 12.073, "beta": 95.99}, "sites": [["Ba", "2e", 0.0744, 0.25, 0.361], ["Ba", "2e", 0.302, 0.25, 0.9507], ["P", "2e", 0.4984, 0.25, 0.5519], ["P", "2e", 0.8344, 0.25, 0.5937], ["P", "2e", 0.8361, 0.25, 0.775], ["P", "4f", 0.3682, 0.5054, 0.1995], ["P", "4f", 0.3648, 0.0809, 0.6855], ["I", "2e", 0.8438, 0.25, 0.0864]], "relaxed_in": "r²SCAN+rVV10", "starting_structure": "a calculated one from the Materials Project"}, "ground_state": {"method": "r²SCAN+rVV10", "program": "dft", "energy_above_hull_meV_per_atom": 0, "magnetic_order": "none"}, "notes_on_the_results": {"notes": ["The optical frequencies at Γ are without the shift of the longitudinal modes, which takes none above the highest.", "The zone's boundary is listed only where a wave doubles the cell. The softest mode there has 48% of its kinetic energy on Ba, 31% on I and 21% on P, and moves the atoms mostly along b."]}, "run_times": {"this_property": ["r²SCAN+rVV10 single point, 151 runs: from 13 s (20 atoms, 64 k-points) to 58 s (40 atoms, 32 k-points) on 16 vCPUs, summing to 74 min.", "r²SCAN DFPT permittivity and Born charges with their ground state (20 atoms, 36 k-points, further k-points of its own for the field's response): 64 s on 16 vCPUs (AMD EPYC).", "phonopy, phonon spectrum and thermal properties from given force constants (20 atoms): 4 s on 4 vCPUs (AMD EPYC).", "phonopy, phonon density of states from given force constants (20 atoms): 2 s on 4 vCPUs (AMD EPYC).", "phonopy, phonon dispersion from given force constants (20 atoms): 2 s on 4 vCPUs (AMD EPYC).", "Together these used 20 vCPU-hours."]}}